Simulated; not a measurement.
{"material": "amorphous Al₀.₇Ti₀.₃O₁.₆₅ on monolayer WS₂", "family": "amorphous insulators on monolayer channels", "design": {"channel": "WS2", "host": "Al", "guest": "Ti", "share": 0.3, "nitrogen": 0}, "what": "one periodic stack of amorphous Al₀.₇Ti₀.₃O₁.₆₅ and monolayer WS₂, with two interfaces", "formula": "Al34Ti15W12H8O85S24", "method": "A stack is periodic, with one perfect trigonal prismatic sheet of 12 formula units between the two faces of a film of the insulator. The film was melted and quenched alone by the learned potential PET-MAD, with every mass set to 25 u, and four hydrogens on each face, which extra anions balance (two H₂O in an oxide). Restraints kept it within 21 Å, the anions apart, and each hydrogen on an anion near its face. That potential, with D3's dispersion, laid the sheet on the film and set the stack's height. Then r²SCAN+rVV10 relaxed its atoms for up to about eight steps at Γ, and r²SCAN at one other k-point lined up the sheet and the film's middle by the potentials at their atoms. The insulator's edges are medians over 6 cells of the glass alone, which PET-MAD quenched and r²SCAN relaxed. They are from PBE0 with 1/ε∞ of exact exchange, in one snapshot of PET-MAD's zero-point and 300 K vibrations. The sheet is cut from the 2H crystal, as r²SCAN+rVV10 relaxes that. Its edges are the free sheet's in HSE06, each moved as spin–orbit coupling moves r²SCAN's. The code is our DFT code, but for the crystal, the spin–orbit shifts and the glass's ε∞, which are VASP's.", "check_against_measurements": {"summary": "This method failed its check, against 20 barriers for holes by photoemission on MoS₂ and WS₂ of one or more layers. A change of insulator was 1.31 eV off (root mean square), where 0.5 was allowed and predicting no change gives 1.28. The values were 1.0 eV off, and the worst, one each of TiO₂ and ZnO, 2.5 eV. Three changes of channel on silica were 0.95 eV off, against 0.57. Six conduction edges by internal photoemission were from 0.4 eV too low to 1.4 eV too high. These figures are from before hydrogen was tethered to the anions in the melt. The channel's gap, which the barrier for electrons subtracts, is unchecked, as are the density, the permittivity and the bonds.", "properties": {}}, "caveats": ["The barriers rest on the dipoles of the film's faces, which the potential and the assumed amount of hydrogen set, and the standard errors leave that out. The potential feels no long-range field, and nothing keeps a film unpolarised. So a stack's barriers are for the film's middle, between faces whose own can differ by 2 eV. An insulator that is grown on a sheet may meet it quite differently, and its screening of the sheet's gap isn't included.", "A stack has a gap if r²SCAN gives it over 0.3 eV at its one k-point. The others are averaged in, and the mean is unsound if they are the majority.", "By our own rule, a cell is partly crystallised if its cations' strongest Bragg peak is over half a perfect crystal's. Glassy ones have 0.15 to 0.4 of it, and some lie between.", "The hybrid's gaps of these glasses can miss those of real films by about 2 eV either way. Silica's is 9.9 eV against a measured 8.9 (Afanas'ev and Stesmans, 2000).", "The quick quench leaves defects in some films, such as molecules of water, or silicon with under four anions."], "against_photoemission": "This very pair wasn't compared. In the check's Al₂O₃ on monolayer WS₂, the barrier for holes is 0.32 eV above one group's measured value. This design may miss by another amount.", "this_stack": {"electron_barrier_ev": 1.808, "hole_barrier_ev": 2.154, "r2scan_gap_at_one_k_point_ev": 2.475}, "mean_of_all_stacks": {"electron_barrier_ev": 0.918, "hole_barrier_ev": 3.051, "percent_with_a_gap": 100.0}, "partly_crystallised": false, "strongest_bragg_peak_of_the_cations": 0.193, "closest_pair_across_without_hydrogen": {"atoms": "S–O", "angstrom": 3.12}, "hydrogens_on_no_anion": 0, "oxygens_with_two_or_more_hydrogens": 1, "quench_ps": 14.4, "structure_from_learned_potential": {"lattice_angstrom": [[10.97, 0.0, 0.0], [-5.485, 9.5, 0.0], [0.0, 0.0, 27.806]], "sites_fractional": [["W", 0.1698, 0.6679, 0.0575], ["S", 0.8357, 0.3342, 0.0014], ["S", 0.8373, 0.3363, 0.1126], ["W", 0.3357, 0.0006, 0.058], ["S", 0.0035, 0.6686, 0.0013], ["S", 0.0031, 0.6681, 0.1136], ["W", 0.1694, 0.1679, 0.0577], ["S", 0.8364, 0.8344, 0.0016], ["S", 0.8363, 0.8347, 0.1138], ["W", 0.3362, 0.501, 0.0576], ["S", 0.0029, 0.1675, 0.0013], ["S", 0.0025, 0.1684, 0.1137], ["W", 0.5031, 0.8343, 0.0576], ["S", 0.1701, 0.5014, 0.0012], ["S", 0.1695, 0.5013, 0.1136], ["W", 0.5027, 0.3348, 0.0579], ["S", 0.1702, 0.0017, 0.0016], ["S", 0.1695, 0.0016, 0.114], ["W", 0.6695, 0.6676, 0.0577], ["S", 0.3366, 0.3342, 0.0016], ["S", 0.3361, 0.3347, 0.1139], ["W", 0.8362, 0.0013, 0.0577], ["S", 0.5031, 0.6675, 0.0014], ["S", 0.5029, 0.6678, 0.1138], ["W", 0.6699, 0.1672, 0.0578], ["S", 0.3367, 0.835, 0.0016], ["S", 0.3365, 0.8344, 0.1138], ["W", 0.8364, 0.5024, 0.0573], ["S", 0.5034, 0.1673, 0.0025], ["S", 0.5036, 0.1684, 0.1139], ["W", 0.0033, 0.8349, 0.0577], ["S", 0.6687, 0.5007, 0.0015], ["S", 0.6696, 0.5011, 0.1138], ["W", 0.0038, 0.3346, 0.0573], ["S", 0.6697, 0.0014, 0.0014], ["S", 0.6696, 0.0012, 0.1138], ["O", 0.9656, 0.8511, 0.3566], ["Al", 0.0418, 0.853, 0.4867], ["O", 0.7831, 0.9173, 0.5144], ["O", 0.6994, 0.366, 0.8264], ["O", 0.0971, 0.8292, 0.7553], ["Ti", 0.3372, 0.3228, 0.749], ["O", 0.079, 0.9979, 0.529], ["O", 0.2372, 0.9308, 0.6544], ["Ti", 0.5153, 0.2902, 0.8397], ["O", 0.2134, 0.9234, 0.4535], ["Al", 0.2175, 0.0853, 0.6657], ["O", 0.7121, 0.8683, 0.3709], ["O", 0.5095, 0.3145, 0.733], ["O", 0.8213, 0.6757, 0.6063], ["O", 0.3228, 0.2411, 0.4987], ["Al", 0.4528, 0.4298, 0.5093], ["Al", 0.0419, 0.741, 0.3473], ["Ti", 0.4, 0.6758, 0.7322], ["O", 0.4428, 0.8995, 0.6113], ["O", 0.6734, 0.1792, 0.7521], ["O", 0.46, 0.4075, 0.4336], ["O", 0.4872, 0.2849, 0.904], ["O", 0.0713, 0.6666, 0.3996], ["O", 0.9265, 0.1719, 0.5403], ["Ti", 0.6879, 0.2118, 0.4245], ["O", 0.2222, 0.672, 0.7242], ["O", 0.8729, 0.7331, 0.5173], ["O", 0.7965, 0.5369, 0.4443], ["O", 0.3923, 0.5065, 0.7398], ["O", 0.2476, 0.5735, 0.7991], ["Ti", 0.3752, 0.9492, 0.3254], ["Ti", 0.8811, 0.004, 0.6621], ["Al", 0.3508, 0.0486, 0.4168], ["O", 0.7821, 0.6393, 0.7565], ["O", 0.6855, 0.3514, 0.3859], ["Al", 0.9446, 0.6613, 0.7415], ["O", 0.4302, 0.1056, 0.3584], ["O", 0.9636, 0.9303, 0.4491], ["Ti", 0.854, 0.278, 0.5419], ["O", 0.9717, 0.1279, 0.3739], ["Al", 0.2713, 0.8765, 0.5983], ["O", 0.3642, 0.8764, 0.3978], ["O", 0.9047, 0.5645, 0.3362], ["Al", 0.3543, 0.5539, 0.4305], ["O", 0.9146, 0.91, 0.7813], ["O", 0.429, 0.9415, 0.7258], ["O", 0.771, 0.1656, 0.3089], ["Ti", 0.4625, 0.1203, 0.7464], ["Al", 0.5836, 0.0757, 0.6241], ["Al", 0.2313, 0.4772, 0.5681], ["Ti", 0.6682, 0.2044, 0.2702], ["O", 0.4662, 0.0581, 0.264], ["O", 0.6833, 0.0645, 0.396], ["Al", 0.5074, 0.0526, 0.5187], ["Al", 0.0489, 0.3595, 0.6588], ["O", 0.6734, 0.3689, 0.2774], ["Al", 0.0865, 0.9935, 0.7528], ["O", 0.9396, 0.2949, 0.8021], ["O", 0.5061, 0.1279, 0.4584], ["O", 0.1166, 0.7086, 0.5908], ["O", 0.3453, 0.6629, 0.5652], ["O", 0.6786, 0.5881, 0.3595], ["Al", 0.4711, 0.7535, 0.6119], ["O", 0.4405, 0.6931, 0.6708], ["Al", 0.0565, 0.5967, 0.5398], ["Al", 0.7823, 0.7817, 0.3362], ["O", 0.4399, 0.1162, 0.8098], ["O", 0.0715, 0.3696, 0.7218], ["Ti", 0.9221, 0.577, 0.6317], ["Al", 0.631, 0.4718, 0.4101], ["Al", 0.2261, 0.8381, 0.711], ["O", 0.4964, 0.8954, 0.504], ["Ti", 0.5284, 0.8485, 0.3807], ["Al", 0.2091, 0.7591, 0.441], ["O", 0.2246, 0.1197, 0.402], ["O", 0.7259, 0.1893, 0.2109], ["O", 0.8833, 0.941, 0.6043], ["Ti", 0.7505, 0.7822, 0.7593], ["O", 0.4979, 0.8782, 0.3204], ["O", 0.4156, 0.3646, 0.8131], ["Al", 0.8004, 0.0494, 0.3456], ["O", 0.8386, 0.065, 0.7348], ["O", 0.2209, 0.3911, 0.4105], ["Al", 0.7867, 0.5492, 0.5086], ["Ti", 0.7874, 0.8082, 0.5582], ["O", 0.3414, 0.0124, 0.5513], ["O", 0.6116, 0.7222, 0.5961], ["Al", 0.9932, 0.2131, 0.7606], ["Al", 0.7387, 0.5159, 0.313], ["O", 0.5117, 0.4485, 0.6426], ["O", 0.6465, 0.1468, 0.5657], ["Al", 0.2526, 0.1142, 0.5454], ["O", 0.0703, 0.2005, 0.462], ["O", 0.9606, 0.1815, 0.6479], ["Al", 0.263, 0.2632, 0.44], ["O", 0.4469, 0.5838, 0.4872], ["O", 0.8723, 0.4872, 0.5483], ["Ti", 0.6785, 0.6351, 0.6449], ["O", 0.082, 0.4509, 0.5379], ["O", 0.0401, 0.0021, 0.6897], ["O", 0.582, 0.8218, 0.7555], ["Al", 0.1021, 0.5125, 0.76], ["O", 0.0839, 0.7073, 0.4924], ["O", 0.8269, 0.9435, 0.2975], ["Al", 0.9603, 0.052, 0.4988], ["O", 0.28, 0.2689, 0.6842], ["Al", 0.5798, 0.3512, 0.6734], ["O", 0.9236, 0.3539, 0.4069], ["O", 0.3495, 0.4154, 0.5626], ["O", 0.1913, 0.8382, 0.3132], ["Al", 0.4108, 0.7178, 0.5058], ["O", 0.5417, 0.1819, 0.6591], ["O", 0.4519, 0.6658, 0.3856], ["O", 0.6752, 0.0117, 0.6617], ["O", 0.6305, 0.664, 0.8223], ["O", 0.7762, 0.2495, 0.4835], ["O", 0.7487, 0.4982, 0.6688], ["O", 0.9466, 0.425, 0.6334], ["O", 0.2805, 0.6532, 0.4597], ["O", 0.9395, 0.5095, 0.7652], ["O", 0.616, 0.4679, 0.5254], ["O", 0.7715, 0.6755, 0.2816], ["O", 0.2098, 0.4275, 0.629], ["O", 0.2594, 0.1669, 0.606], ["Ti", 0.6514, 0.0082, 0.7268], ["Al", 0.0333, 0.2812, 0.4129], ["O", 0.0149, 0.68, 0.6824], ["O", 0.2749, 0.0715, 0.731], ["Al", 0.3273, 0.3515, 0.6249], ["O", 0.1356, 0.1806, 0.7698], ["O", 0.7466, 0.7857, 0.6892], ["Al", 0.9017, 0.5019, 0.3984], ["Al", 0.8076, 0.3343, 0.7887], ["Al", 0.0351, 0.0097, 0.3946], ["H", 0.8081, 0.7118, 0.2504], ["H", 0.4512, 0.0008, 0.2359], ["H", 0.7483, 0.2491, 0.183], ["H", 0.8927, 0.9841, 0.2717], ["H", 0.5424, 0.2694, 0.9276], ["H", 0.543, 0.5767, 0.8144], ["H", 0.2579, 0.5116, 0.8211], ["H", 0.6912, 0.6284, 0.8326]]}, "structure_after_r2scan": {"lattice_angstrom": [[10.97, 0.0, 0.0], [-5.485, 9.5, 0.0], [0.0, 0.0, 27.806]], "sites_fractional": [["W", 0.2385, 0.7174, 0.0598], ["S", 0.9053, 0.3839, 0.0033], ["S", 0.9062, 0.3852, 0.1161], ["W", 0.4044, 0.0501, 0.0598], ["S", 0.0721, 0.7177, 0.0032], ["S", 0.0717, 0.7174, 0.1161], ["W", 0.2388, 0.2176, 0.0597], ["S", 0.9053, 0.8842, 0.0033], ["S", 0.9052, 0.884, 0.1161], ["W", 0.4051, 0.5507, 0.0598], ["S", 0.072, 0.2175, 0.0033], ["S", 0.0719, 0.2175, 0.1161], ["W", 0.572, 0.8843, 0.0598], ["S", 0.2386, 0.5508, 0.0033], ["S", 0.2385, 0.5508, 0.1162], ["W", 0.5716, 0.385, 0.0596], ["S", 0.2386, 0.0509, 0.0032], ["S", 0.2383, 0.0508, 0.1162], ["W", 0.7385, 0.7175, 0.0596], ["S", 0.405, 0.3844, 0.0032], ["S", 0.405, 0.3842, 0.1162], ["W", 0.9051, 0.0507, 0.0597], ["S", 0.5717, 0.7175, 0.0033], ["S", 0.572, 0.7175, 0.1161], ["W", 0.7397, 0.2174, 0.0601], ["S", 0.4052, 0.8841, 0.0034], ["S", 0.4052, 0.8841, 0.1163], ["W", 0.9052, 0.5509, 0.0595], ["S", 0.5729, 0.2174, 0.0043], ["S", 0.5714, 0.218, 0.1158], ["W", 0.0721, 0.8843, 0.0597], ["S", 0.7384, 0.5509, 0.0031], ["S", 0.7387, 0.551, 0.1161], ["W", 0.0721, 0.3843, 0.0597], ["S", 0.7387, 0.0509, 0.0033], ["S", 0.7389, 0.0502, 0.1163], ["O", 0.9556, 0.8469, 0.3558], ["Al", 0.0315, 0.848, 0.4863], ["O", 0.7685, 0.9094, 0.5129], ["O", 0.6714, 0.3392, 0.8261], ["O", 0.0726, 0.8106, 0.7512], ["Ti", 0.3114, 0.2965, 0.7497], ["O", 0.0677, 0.9919, 0.5287], ["O", 0.2173, 0.9184, 0.6541], ["Ti", 0.4862, 0.2508, 0.8401], ["O", 0.2037, 0.9178, 0.4538], ["Al", 0.1969, 0.0727, 0.6653], ["O", 0.7031, 0.8642, 0.3728], ["O", 0.491, 0.2961, 0.7324], ["O", 0.8035, 0.6617, 0.6057], ["O", 0.3134, 0.2347, 0.4986], ["Al", 0.4417, 0.4238, 0.5091], ["Al", 0.0311, 0.7359, 0.3467], ["Ti", 0.3724, 0.6501, 0.7319], ["O", 0.4234, 0.885, 0.6113], ["O", 0.6506, 0.1591, 0.7503], ["O", 0.4506, 0.4012, 0.4343], ["O", 0.4505, 0.228, 0.9042], ["O", 0.0597, 0.6612, 0.3989], ["O", 0.9139, 0.1619, 0.541], ["Ti", 0.6806, 0.2093, 0.4263], ["O", 0.1973, 0.6476, 0.726], ["O", 0.863, 0.7296, 0.5172], ["O", 0.7865, 0.5324, 0.4447], ["O", 0.3764, 0.4883, 0.7438], ["O", 0.2157, 0.544, 0.8006], ["Ti", 0.3674, 0.9436, 0.3253], ["Ti", 0.8581, 0.9869, 0.6609], ["Al", 0.3413, 0.0427, 0.4168], ["O", 0.7572, 0.6189, 0.7521], ["O", 0.6757, 0.3457, 0.3869], ["Al", 0.9202, 0.6415, 0.7371], ["O", 0.4197, 0.0999, 0.3581], ["O", 0.9535, 0.9247, 0.4486], ["Ti", 0.8452, 0.271, 0.5446], ["O", 0.9608, 0.123, 0.3743], ["Al", 0.255, 0.8677, 0.5979], ["O", 0.3542, 0.8718, 0.3982], ["O", 0.8923, 0.5595, 0.3355], ["Al", 0.3425, 0.5479, 0.4301], ["O", 0.8895, 0.8873, 0.7801], ["O", 0.4049, 0.9227, 0.7227], ["O", 0.7599, 0.1634, 0.3105], ["Ti", 0.4371, 0.0986, 0.7443], ["Al", 0.5659, 0.0608, 0.6235], ["Al", 0.2149, 0.4643, 0.5665], ["Ti", 0.6581, 0.2031, 0.2719], ["O", 0.4606, 0.0504, 0.2636], ["O", 0.6729, 0.0606, 0.3974], ["Al", 0.4946, 0.0439, 0.5186], ["Al", 0.0261, 0.3424, 0.6563], ["O", 0.6541, 0.3631, 0.2792], ["Al", 0.0613, 0.9745, 0.7515], ["O", 0.9225, 0.2878, 0.7979], ["O", 0.497, 0.1228, 0.459], ["O", 0.1041, 0.699, 0.59], ["O", 0.3272, 0.6503, 0.5644], ["O", 0.6688, 0.5847, 0.3605], ["Al", 0.4496, 0.7377, 0.6123], ["O", 0.4133, 0.6681, 0.6701], ["Al", 0.046, 0.5901, 0.5389], ["Al", 0.7709, 0.7784, 0.3367], ["O", 0.42, 0.0829, 0.8083], ["O", 0.0481, 0.3514, 0.7189], ["Ti", 0.8982, 0.5566, 0.6279], ["Al", 0.6213, 0.4673, 0.4106], ["Al", 0.1918, 0.8042, 0.7064], ["O", 0.4834, 0.8867, 0.5039], ["Ti", 0.5189, 0.8439, 0.3824], ["Al", 0.1972, 0.7532, 0.4405], ["O", 0.2142, 0.1133, 0.402], ["O", 0.7303, 0.2063, 0.2127], ["O", 0.8629, 0.9243, 0.603], ["Ti", 0.7255, 0.7613, 0.7578], ["O", 0.4931, 0.8752, 0.3216], ["O", 0.3809, 0.3184, 0.8135], ["Al", 0.788, 0.0451, 0.3468], ["O", 0.8133, 0.044, 0.7339], ["O", 0.2104, 0.3844, 0.4104], ["Al", 0.7774, 0.5462, 0.5086], ["Ti", 0.767, 0.7957, 0.5561], ["O", 0.3287, 0.0045, 0.5512], ["O", 0.5916, 0.7094, 0.5957], ["Al", 0.9681, 0.1945, 0.7573], ["Al", 0.726, 0.5136, 0.3129], ["O", 0.4938, 0.4348, 0.6431], ["O", 0.6317, 0.1346, 0.5658], ["Al", 0.2411, 0.1071, 0.545], ["O", 0.0596, 0.1945, 0.4625], ["O", 0.937, 0.1641, 0.6468], ["Al", 0.2526, 0.2567, 0.4399], ["O", 0.4332, 0.5765, 0.4871], ["O", 0.8617, 0.4871, 0.55], ["Ti", 0.6578, 0.6214, 0.643], ["O", 0.0653, 0.4401, 0.5366], ["O", 0.0181, 0.9864, 0.6884], ["O", 0.5549, 0.7998, 0.7539], ["Al", 0.0684, 0.481, 0.7623], ["O", 0.0696, 0.6993, 0.4915], ["O", 0.8118, 0.9394, 0.2982], ["Al", 0.9489, 0.0444, 0.4987], ["O", 0.2588, 0.2564, 0.6837], ["Al", 0.5617, 0.3355, 0.6733], ["O", 0.9134, 0.3492, 0.4081], ["O", 0.3362, 0.4058, 0.5626], ["O", 0.183, 0.8309, 0.3136], ["Al", 0.396, 0.7094, 0.5057], ["O", 0.5235, 0.1662, 0.6585], ["O", 0.4408, 0.6607, 0.3856], ["O", 0.6531, 0.9903, 0.6603], ["O", 0.5955, 0.6311, 0.8161], ["O", 0.768, 0.2513, 0.486], ["O", 0.7325, 0.4799, 0.6668], ["O", 0.9206, 0.4003, 0.6277], ["O", 0.2673, 0.6462, 0.4592], ["O", 0.9105, 0.4899, 0.7626], ["O", 0.6075, 0.4724, 0.5265], ["O", 0.7577, 0.6726, 0.2819], ["O", 0.1874, 0.4104, 0.6269], ["O", 0.2436, 0.1557, 0.6058], ["Ti", 0.6244, 0.986, 0.7254], ["Al", 0.0227, 0.2755, 0.4135], ["O", 0.0012, 0.6599, 0.6793], ["O", 0.2526, 0.0644, 0.7322], ["Al", 0.3089, 0.3391, 0.6247], ["O", 0.1067, 0.1602, 0.769], ["O", 0.723, 0.77, 0.6878], ["Al", 0.8901, 0.496, 0.3979], ["Al", 0.7796, 0.3154, 0.786], ["Al", 0.0248, 0.0046, 0.3941], ["H", 0.7875, 0.7082, 0.2501], ["H", 0.4517, 0.9897, 0.2371], ["H", 0.7242, 0.2661, 0.1885], ["H", 0.874, 0.9799, 0.2714], ["H", 0.5132, 0.226, 0.9281], ["H", 0.5018, 0.5715, 0.8024], ["H", 0.2225, 0.4847, 0.8246], ["H", 0.6325, 0.5675, 0.8198]]}, "definitions": "The barrier for holes is the channel's valence edge less the insulator's, and that for electrons is the insulator's conduction edge less the channel's. By our own rule, the glass's valence edge passes over one filled level for every 20 anions, which in oxides usually puts it 0.2 to 0.7 eV under the highest, and with nitrogen can put it further. Its conduction edge passes over up to as many empty levels that are spread over fewer than ten atoms.", "run_times": ["r²SCAN and HSE06 on the channel in our DFT code, 2 runs (3 to 12 atoms): 22 to 28 s each on 16 vCPUs (AMD EPYC, Intel Xeon).", "melt, quench and vibrations of the glass with PET-MAD, 6 runs (114 atoms): 2,612 to 3,048 s each on 4 vCPUs (AMD EPYC).", "r²SCAN relaxation of the glass in our DFT code, 6 runs (114 atoms): 104 to 600 s each on 16 vCPUs (AMD EPYC, Intel Xeon).", "levels of the glass in our DFT code, once with HSE06 and twice with dielectric-dependent PBE0, 6 runs (114 atoms): 201 to 953 s each on 16 vCPUs (AMD EPYC).", "melt and quench of the film with PET-MAD, 16 runs (142 atoms): 2,264 to 2,552 s each on 4 vCPUs (AMD EPYC).", "relaxation of the sheet on the film with PET-MAD and D3, 16 runs (178 atoms): 269 to 775 s each on 4 vCPUs (AMD EPYC, Intel Xeon).", "r²SCAN+rVV10 relaxation of the stack in our DFT code, 16 runs (178 atoms): 60 to 148 s each on 16 vCPUs (AMD EPYC, Intel Xeon)."]}